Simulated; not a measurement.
{"series": "A molecule breaks one of a surface atom's bonds (the etchant: HF; the proton's relay: none; the surface: Si(111), with one H on each top Si atom; the site: 1; the atom's end groups at first: F; the kind of bond: one to the solid; the earlier steps' gas: HF)", "what_changes": "the number of earlier steps on that atom", "about": "These values are gathered from the members' own records, and the series may have further members that aren't given here. A pair of members is compared in the methods that have both. The methods disagree on it if two put it in opposite orders, each by more than any stated margin, and it's otherwise too close to tell if one is within that margin. Signs are counted likewise. A percentage is null where the mean size is within the margin. Agreement between methods doesn't show that they're right.", "quantities": [{"quantity": "the barrier from the lowest earlier minimum on the surface to the saddle, in eV", "methods_and_checks": ["Plane-wave PAW DFT on slabs in the DFT code, with no zero-point terms. A learned potential proposed the structures, r²SCAN+rVV10 converged them, and any other method is a single point on those. Where 17 saddles from the same search were set against experiments, mostly for small molecules on silicon and metals, r²SCAN+rVV10's energy from the gas was off by 0.38 eV on average (70% of their mean size), and too low in 16. Against seven measured activation energies of eliminations from silanes, halodisilanes and germanes in the gas, r²SCAN+rVV10 with zero-point terms was off by 0.18 eV on average (8%), and missed our mark on the changes between like reactions (0.28 eV off, or about 100% of their mean size). On those molecules ωB97M-V (7%) and CCSD(T) (5%) met our marks. The highest step of one atom's removal didn't predict the measured activation energies of eight whole etches of Si and SiO₂, and missed our mark. Three of those, all by halogens or their atoms, had a stage for which no path to a stable product was found, and the other five were off by 0.8 eV on average (about 80%). RPBE has no dispersion term, so can put a state that dispersion binds, as it does a large adsorbed molecule, far too high. The methods' agreement is therefore also counted without it. A value “on a cluster” is a hybrid's on the slab, corrected to the named method on a cluster that is cut from it, and so isn't independent of that hybrid's."], "members": [{"member": "0, (*Si)₃SiF, bond to *Si (a back bond)", "r²SCAN+rVV10": 1.75, "CCSD(T) on a cluster": 2.16, "HSE06-D3(BJ)": 1.99, "rev-vdW-DF2": 1.75, "RPBE": 1.98, "ωB97M-V": 2.0}, {"member": "1, (*Si)₂SiF₂, bond to *Si (a back bond)", "r²SCAN+rVV10": 1.18, "CCSD(T) on a cluster": 1.62, "HSE06-D3(BJ)": 1.41, "rev-vdW-DF2": 1.23, "RPBE": 1.46, "ωB97M-V": 1.49}, {"member": "2, (*Si)SiF₃, bond to *Si (a back bond)", "note": "Earlier steps left its group in a pit, and the value includes the relief of any strain there.", "r²SCAN+rVV10": 1.53, "CCSD(T) on a cluster": 1.88, "HSE06-D3(BJ)": 1.75, "rev-vdW-DF2": 1.56, "RPBE": 1.8, "ωB97M-V": 1.76}], "agreement": {"margin": 0.03, "all methods but CCSD(T) on a cluster and RPBE": {"on_each_member's_sign": {"agree": 3, "disagree": 0}, "on_each_pair's_order": {"agree": 3, "disagree": 0}}, "all methods": {"on_each_member's_sign": {"agree": 3, "disagree": 0}, "on_each_pair's_order": {"agree": 3, "disagree": 0}}, "HSE06-D3(BJ) against r²SCAN+rVV10": {"on_each_member's_sign": {"agree": 3, "disagree": 0}, "on_each_pair's_order": {"agree": 3, "disagree": 0}, "mean_difference": 0.23, "mean_absolute_difference_as_percent_of_the_mean_size": 15.5, "mean_absolute_difference_in_changes_between_members_as_percent_of_their_mean_size": 3.5}, "rev-vdW-DF2 against r²SCAN+rVV10": {"on_each_member's_sign": {"agree": 3, "disagree": 0}, "on_each_pair's_order": {"agree": 3, "disagree": 0}, "mean_difference": 0.0267, "mean_absolute_difference_as_percent_of_the_mean_size": 1.8, "mean_absolute_difference_in_changes_between_members_as_percent_of_their_mean_size": 8.8}, "ωB97M-V against r²SCAN+rVV10": {"on_each_member's_sign": {"agree": 3, "disagree": 0}, "on_each_pair's_order": {"agree": 3, "disagree": 0}, "mean_difference": 0.263, "mean_absolute_difference_as_percent_of_the_mean_size": 17.7, "mean_absolute_difference_in_changes_between_members_as_percent_of_their_mean_size": 14.0}, "CCSD(T) on a cluster against r²SCAN+rVV10": {"on_each_member's_sign": {"agree": 3, "disagree": 0}, "on_each_pair's_order": {"agree": 3, "disagree": 0}, "mean_difference": 0.4, "mean_absolute_difference_as_percent_of_the_mean_size": 26.9, "mean_absolute_difference_in_changes_between_members_as_percent_of_their_mean_size": 15.8}, "RPBE against r²SCAN+rVV10": {"on_each_member's_sign": {"agree": 3, "disagree": 0}, "on_each_pair's_order": {"agree": 3, "disagree": 0}, "mean_difference": 0.26, "mean_absolute_difference_as_percent_of_the_mean_size": 17.5, "mean_absolute_difference_in_changes_between_members_as_percent_of_their_mean_size": 8.8}}}, {"quantity": "the largest rise on the whole way from the reactants to the products, any desorption included, in eV", "methods_and_checks": ["Plane-wave PAW DFT on slabs in the DFT code, with no zero-point terms. A learned potential proposed the structures, r²SCAN+rVV10 converged them, and any other method is a single point on those. Where 17 saddles from the same search were set against experiments, mostly for small molecules on silicon and metals, r²SCAN+rVV10's energy from the gas was off by 0.38 eV on average (70% of their mean size), and too low in 16. Against seven measured activation energies of eliminations from silanes, halodisilanes and germanes in the gas, r²SCAN+rVV10 with zero-point terms was off by 0.18 eV on average (8%), and missed our mark on the changes between like reactions (0.28 eV off, or about 100% of their mean size). On those molecules ωB97M-V (7%) and CCSD(T) (5%) met our marks. The highest step of one atom's removal didn't predict the measured activation energies of eight whole etches of Si and SiO₂, and missed our mark. Three of those, all by halogens or their atoms, had a stage for which no path to a stable product was found, and the other five were off by 0.8 eV on average (about 80%). RPBE has no dispersion term, so can put a state that dispersion binds, as it does a large adsorbed molecule, far too high. The methods' agreement is therefore also counted without it. A value “on a cluster” is a hybrid's on the slab, corrected to the named method on a cluster that is cut from it, and so isn't independent of that hybrid's."], "members": [{"member": "0, (*Si)₃SiF, bond to *Si (a back bond)", "r²SCAN+rVV10": 1.75, "CCSD(T) on a cluster": 2.16, "HSE06-D3(BJ)": 1.99, "rev-vdW-DF2": 1.75, "RPBE": 1.98, "ωB97M-V": 2.0}, {"member": "1, (*Si)₂SiF₂, bond to *Si (a back bond)", "r²SCAN+rVV10": 1.18, "CCSD(T) on a cluster": 1.62, "HSE06-D3(BJ)": 1.41, "rev-vdW-DF2": 1.23, "RPBE": 1.46, "ωB97M-V": 1.49}, {"member": "2, (*Si)SiF₃, bond to *Si (a back bond)", "note": "Earlier steps left its group in a pit, and the value includes the relief of any strain there.", "r²SCAN+rVV10": 1.53, "CCSD(T) on a cluster": 1.88, "HSE06-D3(BJ)": 1.75, "rev-vdW-DF2": 1.56, "RPBE": 1.8, "ωB97M-V": 1.76}], "agreement": {"margin": 0.03, "all methods but CCSD(T) on a cluster and RPBE": {"on_each_member's_sign": {"agree": 3, "disagree": 0}, "on_each_pair's_order": {"agree": 3, "disagree": 0}}, "all methods": {"on_each_member's_sign": {"agree": 3, "disagree": 0}, "on_each_pair's_order": {"agree": 3, "disagree": 0}}, "HSE06-D3(BJ) against r²SCAN+rVV10": {"on_each_member's_sign": {"agree": 3, "disagree": 0}, "on_each_pair's_order": {"agree": 3, "disagree": 0}, "mean_difference": 0.23, "mean_absolute_difference_as_percent_of_the_mean_size": 15.5, "mean_absolute_difference_in_changes_between_members_as_percent_of_their_mean_size": 3.5}, "rev-vdW-DF2 against r²SCAN+rVV10": {"on_each_member's_sign": {"agree": 3, "disagree": 0}, "on_each_pair's_order": {"agree": 3, "disagree": 0}, "mean_difference": 0.0267, "mean_absolute_difference_as_percent_of_the_mean_size": 1.8, "mean_absolute_difference_in_changes_between_members_as_percent_of_their_mean_size": 8.8}, "ωB97M-V against r²SCAN+rVV10": {"on_each_member's_sign": {"agree": 3, "disagree": 0}, "on_each_pair's_order": {"agree": 3, "disagree": 0}, "mean_difference": 0.263, "mean_absolute_difference_as_percent_of_the_mean_size": 17.7, "mean_absolute_difference_in_changes_between_members_as_percent_of_their_mean_size": 14.0}, "CCSD(T) on a cluster against r²SCAN+rVV10": {"on_each_member's_sign": {"agree": 3, "disagree": 0}, "on_each_pair's_order": {"agree": 3, "disagree": 0}, "mean_difference": 0.4, "mean_absolute_difference_as_percent_of_the_mean_size": 26.9, "mean_absolute_difference_in_changes_between_members_as_percent_of_their_mean_size": 15.8}, "RPBE against r²SCAN+rVV10": {"on_each_member's_sign": {"agree": 3, "disagree": 0}, "on_each_pair's_order": {"agree": 3, "disagree": 0}, "mean_difference": 0.26, "mean_absolute_difference_as_percent_of_the_mean_size": 17.5, "mean_absolute_difference_in_changes_between_members_as_percent_of_their_mean_size": 8.8}}}, {"quantity": "the saddle's energy from the gas, in eV", "methods_and_checks": ["Plane-wave PAW DFT on slabs in the DFT code, with no zero-point terms. A learned potential proposed the structures, r²SCAN+rVV10 converged them, and any other method is a single point on those. Where 17 saddles from the same search were set against experiments, mostly for small molecules on silicon and metals, r²SCAN+rVV10's energy from the gas was off by 0.38 eV on average (70% of their mean size), and too low in 16. Against seven measured activation energies of eliminations from silanes, halodisilanes and germanes in the gas, r²SCAN+rVV10 with zero-point terms was off by 0.18 eV on average (8%), and missed our mark on the changes between like reactions (0.28 eV off, or about 100% of their mean size). On those molecules ωB97M-V (7%) and CCSD(T) (5%) met our marks. The highest step of one atom's removal didn't predict the measured activation energies of eight whole etches of Si and SiO₂, and missed our mark. Three of those, all by halogens or their atoms, had a stage for which no path to a stable product was found, and the other five were off by 0.8 eV on average (about 80%). RPBE has no dispersion term, so can put a state that dispersion binds, as it does a large adsorbed molecule, far too high. The methods' agreement is therefore also counted without it. A value “on a cluster” is a hybrid's on the slab, corrected to the named method on a cluster that is cut from it, and so isn't independent of that hybrid's."], "members": [{"member": "0, (*Si)₃SiF, bond to *Si (a back bond)", "r²SCAN+rVV10": 1.46, "CCSD(T) on a cluster": 1.9, "HSE06-D3(BJ)": 1.71, "rev-vdW-DF2": 1.48, "RPBE": 1.89, "ωB97M-V": 1.73}, {"member": "1, (*Si)₂SiF₂, bond to *Si (a back bond)", "r²SCAN+rVV10": 0.9, "CCSD(T) on a cluster": 1.38, "HSE06-D3(BJ)": 1.17, "rev-vdW-DF2": 0.98, "RPBE": 1.39, "ωB97M-V": 1.24}, {"member": "2, (*Si)SiF₃, bond to *Si (a back bond)", "note": "Earlier steps left its group in a pit, and the value includes the relief of any strain there.", "r²SCAN+rVV10": 1.28, "CCSD(T) on a cluster": 1.67, "HSE06-D3(BJ)": 1.54, "rev-vdW-DF2": 1.35, "RPBE": 1.77, "ωB97M-V": 1.54}], "agreement": {"margin": 0.03, "all methods but CCSD(T) on a cluster and RPBE": {"on_each_member's_sign": {"agree": 3, "disagree": 0}, "on_each_pair's_order": {"agree": 3, "disagree": 0}}, "all methods": {"on_each_member's_sign": {"agree": 3, "disagree": 0}, "on_each_pair's_order": {"agree": 3, "disagree": 0}}, "HSE06-D3(BJ) against r²SCAN+rVV10": {"on_each_member's_sign": {"agree": 3, "disagree": 0}, "on_each_pair's_order": {"agree": 3, "disagree": 0}, "mean_difference": 0.26, "mean_absolute_difference_as_percent_of_the_mean_size": 21.4, "mean_absolute_difference_in_changes_between_members_as_percent_of_their_mean_size": 3.6}, "rev-vdW-DF2 against r²SCAN+rVV10": {"on_each_member's_sign": {"agree": 3, "disagree": 0}, "on_each_pair's_order": {"agree": 3, "disagree": 0}, "mean_difference": 0.0567, "mean_absolute_difference_as_percent_of_the_mean_size": 4.7, "mean_absolute_difference_in_changes_between_members_as_percent_of_their_mean_size": 10.7}, "ωB97M-V against r²SCAN+rVV10": {"on_each_member's_sign": {"agree": 3, "disagree": 0}, "on_each_pair's_order": {"agree": 3, "disagree": 0}, "mean_difference": 0.29, "mean_absolute_difference_as_percent_of_the_mean_size": 23.9, "mean_absolute_difference_in_changes_between_members_as_percent_of_their_mean_size": 14.3}, "CCSD(T) on a cluster against r²SCAN+rVV10": {"on_each_member's_sign": {"agree": 3, "disagree": 0}, "on_each_pair's_order": {"agree": 3, "disagree": 0}, "mean_difference": 0.437, "mean_absolute_difference_as_percent_of_the_mean_size": 36.0, "mean_absolute_difference_in_changes_between_members_as_percent_of_their_mean_size": 16.1}, "RPBE against r²SCAN+rVV10": {"on_each_member's_sign": {"agree": 3, "disagree": 0}, "on_each_pair's_order": {"agree": 3, "disagree": 0}, "mean_difference": 0.47, "mean_absolute_difference_as_percent_of_the_mean_size": 38.7, "mean_absolute_difference_in_changes_between_members_as_percent_of_their_mean_size": 10.7}}}, {"quantity": "the adsorption energy, in eV", "methods_and_checks": ["Plane-wave PAW DFT on slabs in the DFT code, with no zero-point terms. A learned potential proposed the structures, r²SCAN+rVV10 converged them, and any other method is a single point on those. Where 17 saddles from the same search were set against experiments, mostly for small molecules on silicon and metals, r²SCAN+rVV10's energy from the gas was off by 0.38 eV on average (70% of their mean size), and too low in 16. Against seven measured activation energies of eliminations from silanes, halodisilanes and germanes in the gas, r²SCAN+rVV10 with zero-point terms was off by 0.18 eV on average (8%), and missed our mark on the changes between like reactions (0.28 eV off, or about 100% of their mean size). On those molecules ωB97M-V (7%) and CCSD(T) (5%) met our marks. The highest step of one atom's removal didn't predict the measured activation energies of eight whole etches of Si and SiO₂, and missed our mark. Three of those, all by halogens or their atoms, had a stage for which no path to a stable product was found, and the other five were off by 0.8 eV on average (about 80%). RPBE has no dispersion term, so can put a state that dispersion binds, as it does a large adsorbed molecule, far too high. The methods' agreement is therefore also counted without it. A value “on a cluster” is a hybrid's on the slab, corrected to the named method on a cluster that is cut from it, and so isn't independent of that hybrid's."], "members": [{"member": "0, (*Si)₃SiF, bond to *Si (a back bond)", "r²SCAN+rVV10": -0.29, "CCSD(T) on a cluster": -0.26, "HSE06-D3(BJ)": -0.27, "rev-vdW-DF2": -0.27, "RPBE": -0.09, "ωB97M-V": -0.27}, {"member": "1, (*Si)₂SiF₂, bond to *Si (a back bond)", "r²SCAN+rVV10": -0.28, "CCSD(T) on a cluster": -0.24, "HSE06-D3(BJ)": -0.25, "rev-vdW-DF2": -0.25, "RPBE": -0.07, "ωB97M-V": -0.25}, {"member": "2, (*Si)SiF₃, bond to *Si (a back bond)", "note": "Earlier steps left its group in a pit, and the value includes the relief of any strain there.", "r²SCAN+rVV10": -0.25, "CCSD(T) on a cluster": -0.21, "HSE06-D3(BJ)": -0.21, "rev-vdW-DF2": -0.21, "RPBE": -0.03, "ωB97M-V": -0.23}], "agreement": {"margin": 0.03, "all methods but CCSD(T) on a cluster and RPBE": {"on_each_member's_sign": {"agree": 3, "disagree": 0}, "on_each_pair's_order": {"agree": 1, "disagree": 0, "too_close_to_tell": 2}}, "all methods": {"on_each_member's_sign": {"agree": 2, "disagree": 0, "too_close_to_tell": 1}, "on_each_pair's_order": {"agree": 1, "disagree": 0, "too_close_to_tell": 2}}, "HSE06-D3(BJ) against r²SCAN+rVV10": {"on_each_member's_sign": {"agree": 3, "disagree": 0}, "on_each_pair's_order": {"agree": 1, "disagree": 0, "too_close_to_tell": 2}, "mean_difference": 0.03, "mean_absolute_difference_as_percent_of_the_mean_size": 11.0, "mean_absolute_difference_in_changes_between_members_as_percent_of_their_mean_size": null}, "rev-vdW-DF2 against r²SCAN+rVV10": {"on_each_member's_sign": {"agree": 3, "disagree": 0}, "on_each_pair's_order": {"agree": 1, "disagree": 0, "too_close_to_tell": 2}, "mean_difference": 0.03, "mean_absolute_difference_as_percent_of_the_mean_size": 11.0, "mean_absolute_difference_in_changes_between_members_as_percent_of_their_mean_size": null}, "ωB97M-V against r²SCAN+rVV10": {"on_each_member's_sign": {"agree": 3, "disagree": 0}, "on_each_pair's_order": {"agree": 1, "disagree": 0, "too_close_to_tell": 2}, "mean_difference": 0.0233, "mean_absolute_difference_as_percent_of_the_mean_size": 8.5, "mean_absolute_difference_in_changes_between_members_as_percent_of_their_mean_size": null}, "CCSD(T) on a cluster against r²SCAN+rVV10": {"on_each_member's_sign": {"agree": 3, "disagree": 0}, "on_each_pair's_order": {"agree": 1, "disagree": 0, "too_close_to_tell": 2}, "mean_difference": 0.0367, "mean_absolute_difference_as_percent_of_the_mean_size": 13.4, "mean_absolute_difference_in_changes_between_members_as_percent_of_their_mean_size": null}, "RPBE against r²SCAN+rVV10": {"on_each_member's_sign": {"agree": 2, "disagree": 0, "too_close_to_tell": 1}, "on_each_pair's_order": {"agree": 1, "disagree": 0, "too_close_to_tell": 2}, "mean_difference": 0.21, "mean_absolute_difference_as_percent_of_the_mean_size": 76.8, "mean_absolute_difference_in_changes_between_members_as_percent_of_their_mean_size": null}}}, {"quantity": "the reaction energy, in eV", "methods_and_checks": ["Plane-wave PAW DFT on slabs in the DFT code, with no zero-point terms. A learned potential proposed the structures, r²SCAN+rVV10 converged them, and any other method is a single point on those. Where 17 saddles from the same search were set against experiments, mostly for small molecules on silicon and metals, r²SCAN+rVV10's energy from the gas was off by 0.38 eV on average (70% of their mean size), and too low in 16. Against seven measured activation energies of eliminations from silanes, halodisilanes and germanes in the gas, r²SCAN+rVV10 with zero-point terms was off by 0.18 eV on average (8%), and missed our mark on the changes between like reactions (0.28 eV off, or about 100% of their mean size). On those molecules ωB97M-V (7%) and CCSD(T) (5%) met our marks. The highest step of one atom's removal didn't predict the measured activation energies of eight whole etches of Si and SiO₂, and missed our mark. Three of those, all by halogens or their atoms, had a stage for which no path to a stable product was found, and the other five were off by 0.8 eV on average (about 80%). RPBE has no dispersion term, so can put a state that dispersion binds, as it does a large adsorbed molecule, far too high. The methods' agreement is therefore also counted without it. A value “on a cluster” is a hybrid's on the slab, corrected to the named method on a cluster that is cut from it, and so isn't independent of that hybrid's."], "members": [{"member": "0, (*Si)₃SiF, bond to *Si (a back bond)", "r²SCAN+rVV10": -0.65, "CCSD(T) on a cluster": -0.55, "HSE06-D3(BJ)": -0.42, "rev-vdW-DF2": -0.51, "RPBE": -0.04, "ωB97M-V": -0.66}, {"member": "1, (*Si)₂SiF₂, bond to *Si (a back bond)", "r²SCAN+rVV10": -1.24, "CCSD(T) on a cluster": -1.27, "HSE06-D3(BJ)": -1.03, "rev-vdW-DF2": -1.07, "RPBE": -0.73, "ωB97M-V": -1.3}, {"member": "2, (*Si)SiF₃, bond to *Si (a back bond)", "note": "Earlier steps left its group in a pit, and the value includes the relief of any strain there.", "r²SCAN+rVV10": -1.73, "CCSD(T) on a cluster": -1.78, "HSE06-D3(BJ)": -1.55, "rev-vdW-DF2": -1.59, "RPBE": -1.99, "ωB97M-V": -1.7}], "agreement": {"margin": 0.03, "all methods but CCSD(T) on a cluster and RPBE": {"on_each_member's_sign": {"agree": 3, "disagree": 0}, "on_each_pair's_order": {"agree": 3, "disagree": 0}}, "all methods": {"on_each_member's_sign": {"agree": 3, "disagree": 0}, "on_each_pair's_order": {"agree": 3, "disagree": 0}}, "HSE06-D3(BJ) against r²SCAN+rVV10": {"on_each_member's_sign": {"agree": 3, "disagree": 0}, "on_each_pair's_order": {"agree": 3, "disagree": 0}, "mean_difference": 0.207, "mean_absolute_difference_as_percent_of_the_mean_size": 17.1, "mean_absolute_difference_in_changes_between_members_as_percent_of_their_mean_size": 4.6}, "rev-vdW-DF2 against r²SCAN+rVV10": {"on_each_member's_sign": {"agree": 3, "disagree": 0}, "on_each_pair's_order": {"agree": 3, "disagree": 0}, "mean_difference": 0.15, "mean_absolute_difference_as_percent_of_the_mean_size": 12.4, "mean_absolute_difference_in_changes_between_members_as_percent_of_their_mean_size": 2.8}, "ωB97M-V against r²SCAN+rVV10": {"on_each_member's_sign": {"agree": 3, "disagree": 0}, "on_each_pair's_order": {"agree": 3, "disagree": 0}, "mean_difference": -0.0133, "mean_absolute_difference_as_percent_of_the_mean_size": 2.8, "mean_absolute_difference_in_changes_between_members_as_percent_of_their_mean_size": 8.3}, "CCSD(T) on a cluster against r²SCAN+rVV10": {"on_each_member's_sign": {"agree": 3, "disagree": 0}, "on_each_pair's_order": {"agree": 3, "disagree": 0}, "mean_difference": 0.00667, "mean_absolute_difference_as_percent_of_the_mean_size": 5.0, "mean_absolute_difference_in_changes_between_members_as_percent_of_their_mean_size": 13.9}, "RPBE against r²SCAN+rVV10": {"on_each_member's_sign": {"agree": 3, "disagree": 0}, "on_each_pair's_order": {"agree": 3, "disagree": 0}, "mean_difference": 0.287, "mean_absolute_difference_as_percent_of_the_mean_size": 38.1, "mean_absolute_difference_in_changes_between_members_as_percent_of_their_mean_size": 80.6}}}]}